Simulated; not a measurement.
{"formula": "Sc5Rh6In", "space_group": "Immm", "property": "relaxed structure and formation energy", "method": {"name": "r²SCAN", "program": "dft", "known_error": "On alloys and other crystals with few anions or none in our tests, it missed measured formation enthalpies by 0.05 eV per atom and volumes by 1.5% on average. Its competing phases and elements may have used any of our builds. Put on one zero, their energies agreed within 0.13 meV per atom in nine of ten, but about one magnetic run in fifty ended in another state."}, "notes": ["A learned potential took the relaxation's first steps, and DFT finished it. No distortion of lower symmetry was looked for, except any that an order of spins or orbitals brings, so the crystal may be unstable against one.", "The hull is built from a list of measured and predicted phases of these elements, in the same method. Most of those were relaxed by a learned potential and then loosely by DFT, which in a few left the potential's cell as it was.", "In our tests the cohesive energies of 22 transition metals missed by 0.4 eV per atom on average, and a compound carries its elements' errors in proportion.", "The states at the Fermi level are averaged over about 0.1 eV.", "A label such as Sc1 counts that element's sites, in the structure's order.", "The formation energy is relative to hcp Sc (ferromagnetic in r²SCAN, unlike the real metal; the moments lower that metal by about 40 meV per Sc atom), fcc Rh and tetragonal In."], "caution": "Some of these results are doubtful; see the notes after them.", "structure": {"cell": {"a": 4.525, "b": 6.442, "c": 13.545}, "sites": [["Sc", "2a", 0, 0, 0], ["Sc", "4i", 0, 0, 0.3392], ["Sc", "4j", 0.5, 0, 0.1691], ["Rh", "4h", 0, 0.2589, 0.5], ["Rh", "8l", 0, 0.2462, 0.1685], ["In", "2d", 0.5, 0, 0.5]], "relaxed_in": "r²SCAN", "before_relaxation": {"source": "a guess, made by putting other elements into another crystal's structure, and relaxing or resizing it with learned potentials", "space_group": "Immm", "cell": {"a": 4.526, "b": 6.41, "c": 13.555}, "sites": [["Sc", "2a", 0, 0, 0], ["Sc", "4i", 0, 0, 0.337], ["Sc", "4j", 0.5, 0, 0.1681], ["Rh", "4h", 0, 0.2562, 0.5], ["Rh", "8l", 0, 0.2475, 0.1684], ["In", "2d", 0.5, 0, 0.5]]}}, "values": {"formation_energy_eV_per_atom": -1.023, "energy_above_hull_meV_per_atom": 7, "cohesive_energy_eV_per_atom": 5.62, "band_gap_eV": 0.0, "states_at_fermi_level_per_eV_per_atom": 0.22, "unenhanced_sommerfeld_coefficient_mJ_per_K2_per_mol_of_atoms": 0.52, "density_g_per_cm3": 8.05, "volume_Å3_per_atom": 16.45, "magnetic_order": "none", "dimensions_of_bonding": 3, "is_polar": false, "nearest_neighbours_Å": {"Sc–Rh": 2.74, "Rh–In": 2.81}, "neighbours": {"Sc1": "8 Rh (4 at 2.74 and 4 at 2.78 Å), 4 Sc at 3.22 Å and 2 In at 3.22 Å", "Sc2": "8 Rh (2 at 2.74, 4 at 2.79 and 2 at 2.80 Å), 2 In at 3.14 Å and 4 Sc (2 at 3.22 and 2 at 3.23 Å)", "Sc3": "8 Rh (2 at 2.74, 4 at 2.76 and 2 at 2.77 Å) and 6 Sc (4 at 3.22 and 2 at 3.23 Å)", "Rh1": "6 Sc (4 at 2.74 and 2 at 2.77 Å), 2 In at 2.81 Å and 5 Rh (1 at 3.11 and 4 at 3.21 Å)", "Rh2": "7 Sc at 2.74 to 2.80 Å, 1 In at 2.81 Å and 6 Rh at 3.16 to 3.27 Å", "In": "8 Rh at 2.81 Å and 6 Sc (4 at 3.14 and 2 at 3.22 Å)"}, "lowest_mixture_of_other_formulas": [{"formula": "Sc3Rh4In", "space_group": "Im-3m", "share_of_atoms": 0.667, "formation_energy_eV_per_atom": -1.007, "structure_is_from": "our own calculations"}, {"formula": "ScRh", "space_group": "Pm-3m", "share_of_atoms": 0.333, "formation_energy_eV_per_atom": -1.075, "structure_is_from": "the Materials Project"}], "energy_above_that_mixture_meV_per_atom": 7}, "notes_on_the_results": {"notes": ["Another structure of this formula, one from Alexandria in space group Cmmm, lies 1 meV per atom above the crystal, which counts as a tie, and has nearly the same volume.", "The relaxed crystal is itself among the listed phases, one built by analogy with a form of Sc₅Rh₆Al.", "No lower state came from starting with parallel spins."]}, "run_times": {"relaxation_and_ground_state": ["The learned potential PET-MAD, first guess at the structure, which DFT may not use (12 atoms): 15 s on 4 vCPUs (Intel Xeon).", "r²SCAN single point, 4 runs (12 atoms): from 8 s (160 k-points, light settings) to 17 s (160 k-points, spin-polarised, light settings) on 4 vCPUs (AMD EPYC), summing to 55 s.", "r²SCAN single point (12 atoms, 480 k-points): 9 s on 16 vCPUs (AMD EPYC).", "r²SCAN relaxation, 2 runs (12 atoms, 4 steps): 11 s (192 k-points) and 18 s (480 k-points) on 16 vCPUs (AMD EPYC).", "r²SCAN single point with band energies (12 atoms, 240 k-points, bands at 193 k-points): 13 s on 16 vCPUs (AMD EPYC).", "Together these used 18 vCPU-minutes."]}}